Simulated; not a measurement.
{"formula": "BaCuCrS3", "space_group": "Cmcm", "property": "magnetic ground state among collinear orders", "method": {"name": "r²SCAN", "program": "dft", "known_error": "On insulators without a U in our tests, it told rightly whether a magnet has a net moment or is an antiferromagnet in 124 of 135, missed measured ordered moments by 0.4 μB on average, and gave an order to 9 of 22 that really have none. Its competing phases and elements may have used one too. Put on one zero, their energies agreed within 0.13 meV per atom in nine of ten, but about one magnetic run in fifty ended in another state."}, "notes": ["The moments are spins alone, and a site's is that within a sphere whose radius is about 0.4 of its atom's shortest bond.", "A label such as S1 counts that element's sites, in the structure's order."], "caution": "Some of these results are doubtful; see the notes after them.", "values": {"magnetic_order": "ferromagnetic", "kind_of_order_is_decided_in_this_method": true, "net_moment_μB_per_formula_unit": 3.0, "magnetisation_T": 0.29, "site_moments_μB": {"Cr": 2.92, "S1": -0.04, "S2": -0.05}, "list_of_orders": [{"order": "parallel spins", "energy_meV_per_magnetic_atom": 0}, {"order": "spins opposed in none of the Cr–Cr pairs at 3.82 Å, none at 4.77 Å and all at 6.87 Å", "energy_meV_per_magnetic_atom": 1.7}, {"order": "spins opposed in none of the Cr–Cr pairs at 3.82 Å, half at 4.77 Å and none at 6.87 Å", "energy_meV_per_magnetic_atom": 11.2}, {"order": "spins opposed in none of the Cr–Cr pairs at 3.82 Å, half at 4.77 Å and all at 6.87 Å", "energy_meV_per_magnetic_atom": 11.4}, {"order": "spins opposed in none of the Cr–Cr pairs at 3.82 Å, all at 4.77 Å and all at 6.87 Å", "energy_meV_per_magnetic_atom": 19.0}]}, "structure": {"cell": {"a": 3.823, "b": 13.205, "c": 9.531}, "sites": [["Ba", "4c", 0, 0.2518, 0.25], ["Cu", "4c", 0, 0.5327, 0.25], ["Cr", "4a", 0, 0, 0], ["S", "4c", 0, 0.9387, 0.25], ["S", "8f", 0, 0.3799, 0.5446]], "relaxed_in": "r²SCAN", "starting_structure": "a calculated one from the Alexandria database"}, "ground_state": {"method": "r²SCAN", "program": "dft", "energy_above_hull_meV_per_atom": 21}, "notes_on_the_results": {"notes": ["By their coarse meshes of k-points, the list's energies can be several meV off.", "The pairs that S bridges at over 140° are Cr–S–Cr at 4.77 Å (142°).", "This is the lowest state found from ten collinear starts. The list's distances and energies, per Cr, are from rougher runs with fewer k-points, on the structure relaxed from parallel spins. With the full k-points, and relaxed only where that promised a gain, the best other state lies 1.7 meV per Cr higher. The list leaves out further states, from +19.5 up.", "Calculated moments can open a gap as narrow as this crystal's in one that is really a metal, as r²SCAN's do in TaSe₂, though a real gap may also be wider."]}}